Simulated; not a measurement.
{"formula": "TaNb2Ir3", "space_group": "P4/mmm", "property": "electric field gradients and quadrupole couplings", "method": {"name": "r²SCAN", "program": "dft", "known_error": "These runs use's own PAW data, which differ from the ground state's."}, "notes": ["The gradients are for atoms at rest. Vzz is the tensor's principal value of largest size. A coupling is the size of eQVzz/h, for the isotope's tabulated quadrupole moment Q (Stone, IAEA, INDC(NDS)-0833, 2021). A site's number counts its element's sites in the structure's order.", "Spin–orbit coupling is left out, which can move the gradients at and beside Ta and Ir. In our tests it moved some heavy elements' by next to nothing, and Bi's in Bi₂Se₃ by over half."], "caution": "Some of these results are doubtful; see the notes after them.", "structure": {"cell": {"a": 2.865, "c": 11.581}, "sites": [["Ta", "1a", 0, 0, 0], ["Nb", "2g", 0, 0, 0.3334], ["Ir", "1d", 0.5, 0.5, 0.5], ["Ir", "2h", 0.5, 0.5, 0.164]], "relaxed_in": "r²SCAN", "starting_structure": "a calculated one from the Alexandria database"}, "values": {"sites": {"Ta": {"Vzz_1e21_V_per_m2": 0.75, "asymmetry": 0.0, "isotope": "181Ta", "quadrupole_coupling_size_MHz": 57.8, "highest_NQR_line_MHz": 12.4}, "Nb": {"Vzz_1e21_V_per_m2": -0.78, "asymmetry": 0.0, "isotope": "93Nb", "quadrupole_coupling_size_MHz": 6.02, "highest_NQR_line_MHz": 1.0}, "Ir1": {"Vzz_1e21_V_per_m2": 5.44, "asymmetry": 0.0, "Vzz_axis": "along c", "isotope": "191Ir", "quadrupole_coupling_size_MHz": 107, "highest_NQR_line_MHz": 53.7}, "Ir2": {"Vzz_1e21_V_per_m2": 5.49, "asymmetry": 0.0, "Vzz_axis": "along c", "isotope": "191Ir", "quadrupole_coupling_size_MHz": 108, "highest_NQR_line_MHz": 54.1}}}, "ground_state": {"method": "r²SCAN", "program": "dft", "energy_above_hull_meV_per_atom": 14, "magnetic_order": "none"}, "notes_on_the_results": {"notes": ["At Ir1, a coarser mesh of k-points changes the gradient by 15%.", "At Ir2, a coarser mesh of k-points changes the gradient by 6%.", "By Löwdin's projections in the DFT code, Ir1's d orbitals hold 7.91 electrons, and dxy + dx²−y² − (dxz + dyz)/2 − dz² is +0.01, with z along the axis of Vzz; Ir2's d orbitals hold 7.92 electrons, and dxy + dx²−y² − (dxz + dyz)/2 − dz² is −0.01, with z along the axis of Vzz. These counts move charge from anions to cations, so they compare only between sites with like neighbours, and to about 0.03 electron. A positive imbalance makes Vzz more positive, but uneven p orbitals, which aren't counted, often outweigh it.", "The gradient at Ir1 and Ir2 is less sure than the known error says.", "At Ta and Nb, a coarser mesh of k-points may change the gradient by up to a quarter, or by 0.04 × 10²¹ V/m² where it is small."]}, "run_times": {"this_property": ["r²SCAN single point with electric field gradients (6 atoms, 3,920 k-points): 96 s on 4 vCPUs (Intel Xeon).", "r²SCAN single point with electric field gradients on a coarser k-mesh as a check (6 atoms, 1,936 k-points): 34 s on 4 vCPUs (Intel Xeon).", "r²SCAN single point (6 atoms, 864 k-points): 14 s on 4 vCPUs (AMD EPYC).", "Together these used 9.6 vCPU-minutes."]}}